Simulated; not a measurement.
{"formula": "C3H10N2TeZn", "space_group": "Pbcm", "property": "effective masses", "method": {"name": "r²SCAN+rVV10 without spin–orbit coupling or phonons, as the bare bands' conductivity masses, averaged over each edge's carriers at 300 K", "program": "The DFT code and BoltzTraP2 26.3.1", "known_error": "In our tests against HSE06 with spin–orbit coupling, r²SCAN's mean masses were 8% off for the electrons of 12 semiconductors and 13% off for the holes of nine, which were mostly too light."}, "notes": ["A carrier's mass is the harmonic mean over directions.", "The distance to the next band is the least at one k-point, among the states within 0.1 eV of the edge.", "Spin–orbit coupling on its heavy atoms can change the masses markedly.", "Coordinates of k are in the reciprocal axes of the conventional cell.", "The remaining notes are on the crystal's structure and ground state.", "The gap in r²SCAN+rVV10 is typically 20 to 30% too narrow, by our tests."], "structure": {"cell": {"a": 9.835, "b": 6.961, "c": 10.195}, "sites": [["N", "8e", 0.2053, 0.0432, 0.108], ["H", "4d", 0.3893, 0.2523, 0.25], ["H", "4d", 0.4812, 0.578, 0.25], ["H", "8e", 0.1765, 0.4966, 0.5151], ["H", "8e", 0.1846, 0.1868, 0.1163], ["H", "8e", 0.3705, 0.6436, 0.6204], ["H", "8e", 0.4078, 0.0752, 0.0399], ["Zn", "4d", 0.0881, 0.9063, 0.25], ["C", "4d", 0.4082, 0.097, 0.25], ["C", "8e", 0.353, 0.0119, 0.1231], ["Te", "4d", 0.154, 0.5469, 0.25]], "relaxed_in": "r²SCAN+rVV10", "starting_structure": "a measured one from the Crystallography Open Database"}, "values": {"electron_mass_mₑ": 0.61, "electron_masses_by_direction_mₑ": {"along c": 0.41, "along b": 0.5, "along a": 2.0}, "electron_density_of_states_mass_mₑ": 0.72, "effective_density_of_conduction_states_at_300_K_per_cm3": 1.5e+19, "conduction_bottom_at": "Γ", "distance_to_the_next_conduction_band_eV": 0.52, "hole_mass_mₑ": 2.6, "hole_masses_by_direction_mₑ": {"along c": 1.1, "along b": 6.6, "along a": 18}, "hole_density_of_states_mass_mₑ": 5.3, "effective_density_of_valence_states_at_300_K_per_cm3": 3e+20, "valence_top_at": "near k = (0, 0.42, 0)", "distance_to_the_next_valence_band_eV": 0.0}, "ground_state": {"method": "r²SCAN+rVV10", "program": "dft", "energy_above_hull_meV_per_atom": 51, "magnetic_order": "none"}, "run_times": {"this_property": ["r²SCAN+rVV10 single point with band energies, 7 runs (68 atoms, 16 k-points): from 9 s (bands at 1 k-point) to 76 s (bands at 320 k-points) on 16 vCPUs (AMD EPYC), summing to 4.9 min.", "BoltzTraP2, band interpolation and Boltzmann transport (68 atoms, 8 bands, 419 irreducible k-points): 6 s on 4 vCPUs (AMD EPYC).", "Together these used 79 vCPU-minutes."]}}